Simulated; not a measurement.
{"formula": "Ba2GaIrO6", "space_group": "Fm-3m", "property": "relaxed structure and formation energy", "method": {"name": "r²SCAN", "program": "Our DFT code, and our DFT code for spin–orbit coupling, in r²SCAN's locally collinear form", "known_error": "On oxides and halides in our tests, it missed measured formation enthalpies by 0.07 eV per atom and volumes by 1% on average. Its competing phases and elements may have used any of our builds. Put on one zero, their energies agreed within 0.13 meV per atom in nine of ten, but about one magnetic run in fifty ended in another state."}, "notes": ["A learned potential took the relaxation's first steps, and DFT finished it. No distortion of lower symmetry was looked for, except any that an order of spins or orbitals brings, so the crystal may be unstable against one.", "The values with spin–orbit coupling rest on a further run, with no atom moved and the spins started along c. All the others leave it out. In our tests on six compounds, our DFT code and VASP differed by 0.01 eV per atom on average in the coupling's effect on the formation energy.", "The hull is built from a list of measured and predicted phases of these elements, in the same method. Most of those were relaxed by a learned potential and then loosely by DFT, which in a few left the potential's cell as it was.", "In our tests the cohesive energies of 22 transition metals missed by 0.4 eV per atom on average, and a compound carries its elements' errors in proportion.", "The states at the Fermi level are averaged over about 0.1 eV.", "The formation energy is relative to bcc Ba, α-Ga, fcc Ir and O₂ molecules.", "Our list of phases has no other structure of this formula, so none was compared.", "Without a U, r²SCAN can turn an insulating oxide or halide with moments into a metal.", "The magnetic orders were compared without spin–orbit coupling, which is strong on Ir, and can change which is lowest.", "r²SCAN can give a metal moments that are too large, or that the real one lacks, and can choose the wrong order."], "caution": "Some of these results are doubtful; see the notes after them.", "structure": {"cell": {"a": 7.992}, "sites": [["Ba", "8c", 0.25, 0.25, 0.25], ["Ga", "4a", 0, 0, 0], ["Ir", "4b", 0.5, 0.5, 0.5], ["O", "24e", 0.2509, 0, 0]], "relaxed_in": "r²SCAN", "before_relaxation": {"source": "a calculated one from the Alexandria database", "space_group": "Fm-3m", "cell": {"a": 8.099}, "sites": [["Ba", "8c", 0.25, 0.25, 0.25], ["Ga", "4a", 0, 0, 0], ["Ir", "4b", 0.5, 0.5, 0.5], ["O", "24e", 0.2509, 0, 0]]}}, "values": {"formation_energy_eV_per_atom": -2.093, "energy_above_hull_meV_per_atom": 49, "cohesive_energy_eV_per_atom": 5.2, "band_gap_eV": 0.0, "states_at_fermi_level_per_eV_per_atom": 0.36, "unenhanced_sommerfeld_coefficient_mJ_per_K2_per_mol_of_atoms": 0.84, "density_g_per_cm3": 8.23, "volume_Å3_per_atom": 12.76, "magnetic_order": "ferromagnetic", "kind_of_order_is_decided_in_this_method": true, "net_moment_μB_per_formula_unit": 2.0, "formation_energy_with_spin_orbit_eV_per_atom": -2.11, "band_gap_with_spin_orbit_eV": 0.0, "states_at_fermi_level_with_spin_orbit_per_eV_per_atom": 0.23, "dimensions_of_bonding": 3, "is_polar": false, "nearest_neighbours_Å": {"Ir–O": 1.99, "Ga–O": 2.01, "Ba–O": 2.83}, "neighbours": {"Ba": "12 O at 2.83 Å [BaO₁₂ cuboctahedron]", "Ga": "6 O at 2.01 Å [GaO₆ octahedron]", "Ir": "6 O at 1.99 Å [IrO₆ octahedron]", "O": "1 Ir at 1.99 Å, 1 Ga at 2.01 Å (Ir–O–Ga 180°) and 4 Ba at 2.83 Å"}, "shortest_distances_of_other_pairs_Å": {"Ba–Ga": 3.46, "Ba–Ir": 3.46, "Ba–Ba": 4.0, "Ga–Ir": 4.0}, "lowest_mixture_of_other_formulas": [{"formula": "Ba2IrO5", "space_group": "Pnma", "share_of_atoms": 0.4, "formation_energy_eV_per_atom": -2.066, "structure_is_from": "Alexandria"}, {"formula": "BaGa2O4", "space_group": "Cmc2_1", "share_of_atoms": 0.35, "formation_energy_eV_per_atom": -2.454, "structure_is_by_analogy": true}, {"formula": "BaIrO3", "space_group": "Pnma", "share_of_atoms": 0.25, "formation_energy_eV_per_atom": -1.826, "structure_is_from": "our own calculations"}], "energy_above_that_mixture_meV_per_atom": 49}, "notes_on_the_results": {"notes": ["Through its 12 O, Ba shares faces with 6 Ba, 4 Ga and 4 Ir, and corners with 12 Ba. Through its 6 O, Ga shares faces with 8 Ba, and corners with 6 Ir. Through its 6 O, Ir shares faces with 8 Ba, and corners with 6 Ga.", "The BaIrO₃ in the mixture lies 11 meV per atom below a measured form, which is in space group C2/m (COD 4124001).", "The Ir ions lie on a symmetry axis and, by a rough count from the net moment, may have their d level partly filled. Uniform strains that split it led to no clearly lower state, but no run started from a Jahn–Teller distortion that alternates from ion to ion. So r²SCAN could have missed a gap that needs such a distortion, or an order of the orbitals or charges.", "By the formula's charges, its Ir has four 5d electrons, and in an octahedron spin–orbit coupling usually leaves such an ion with no moment (J = 0). So the real crystal may well have no moments on Ir, and no order of them. In our tests K₂OsBr₆ and Ba₂YIrO₆ kept their moments even with the coupling, though both are really non-magnetic (Warzanowski et al., doi:10.1103/PhysRevB.108.125120, 2023; and Hammerath et al., arXiv:1707.06027, 2017).", "The run with the coupling was started afresh, and also from larger moments. The starts ended within 0.1 meV per atom of each other, and the first is given.", "With spin–orbit coupling, Ir's spin density can point many ways within each atom, and r²SCAN has no unique form for that. The run with it takes the locally collinear form, which follows the spin's direction at each point. The gap and Ir's spin can depend strongly on that choice, and on the code. The projected form, which is our DFT code's default and takes only the spin along one axis, tends to give narrower gaps, and the multicollinear form wider ones. None is known to be the most accurate. We haven't tested this form's energies or densities of states against another code."]}, "run_times": {"relaxation_and_ground_state": ["The learned potential PET-MAD, first guess at the structure, which DFT may not use (10 atoms): 9 s on 4 vCPUs (AMD EPYC).", "Our DFT code, r²SCAN single point, 13 runs: from 7 s (10 atoms, 6×6×6 k-mesh, light settings) to 36 s (20 atoms, 108 k-points, spin-polarised, light settings) on 4 vCPUs (Intel Xeon), summing to 3.8 min.", "Our DFT code, r²SCAN single point, 3 runs (spin-polarised): from 12 s (20 atoms, 512 k-points) to 36 s (40 atoms, 256 k-points) on 16 vCPUs, summing to 79 s.", "Our DFT code, r²SCAN relaxation, 3 runs (spin-polarised): from 5 s (10 atoms, 7×7×7 k-mesh, 5 steps) to 1.8 min (40 atoms, 256 k-points, 4 steps) on 16 vCPUs, summing to 2.0 min.", "Our DFT code, r²SCAN single point with band energies (10 atoms, 1,024 k-points, bands at 72 k-points, spin-polarised): 7 s on 16 vCPUs (AMD EPYC).", "Our DFT code, r²SCAN single point with band energies (10 atoms, 1,024 k-points, bands at 3 k-points, spin-polarised): 25 s on 4 vCPUs (Intel Xeon).", "Our DFT code, r²SCAN single point (10 atoms, 5×5×5 k-mesh, with the density of states on a finer mesh, spin-polarised): 19 s on 4 vCPUs (Intel Xeon).", "Our DFT code, r²SCAN+SOC single point, 2 runs (10 atoms, 5×5×5 k-mesh, with the density of states on a finer mesh): 2.9 to 5.3 min each on 4 vCPUs (Intel Xeon).", "Together these used 1.8 vCPU-hours."]}}